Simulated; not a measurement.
{"formula": "CdCN2", "space_group": "R-3m", "property": "point defect", "of": {"defect": "Y on Cd's site"}, "method": {"name": "HSE06 supercell at one k-point, with the atoms held where r²SCAN left them after a search in PBEsol, and corrected for its size", "program": "VASP 6.6.1, with our DFT code for the band gap and the permittivities, and pydefect 0.10.1 for the correction", "known_error": "Twenty donors' levels were 0.13 eV from measured ones on average, but the eight deeper than 0.1 eV were 0.3 off and the worst 1.2."}, "notes": ["Charges from +1 to −1 were calculated, in a supercell of 64 atoms whose images lie 9.5 Å apart. There, at one mean-value k-point, away from Γ, VASP relaxed eight defect structures with PBEsol, and then, with r²SCAN, the best at each charge that the defect held. A relaxation stops, often at its first step in the second functional, once it is predicted to gain under 4 meV more in the first or 8 meV in the second, and that gain is counted. One that runs out of steps may have up to 50 meV left. The size correction (after Kumagai and Oba) uses a static permittivity of 8.1 to 16.9 by axis.", "This Y has its usual valence at a charge of +1, so at −1 the last electrons may be trapped on the host's atoms beside it. Only the nearest neighbours are listed, so longer bonds may be left out.", "The remaining notes are on the crystal's structure and ground state.", "The gap in r²SCAN is typically 20 to 30% too narrow, by our tests."], "caution": "Some of these results are doubtful; see the notes after them.", "values": {"host_band_gap_eV": 3.63, "stable_charges": null, "transition_levels": [{"charges": "+1/-1", "above_valence_band_eV": null, "below_conduction_band_eV": null}]}, "structure": {"cell": {"a": 3.547, "c": 14.549}, "sites": [["Cd", "3a", 0, 0, 0], ["C", "3b", 0, 0, 0.5], ["N", "6c", 0, 0, 0.4156]], "relaxed_in": "r²SCAN", "starting_structure": "a measured one from the Crystallography Open Database"}, "ground_state": {"method": "r²SCAN", "program": "our DFT code", "energy_above_hull_meV_per_atom": 0, "magnetic_order": "none"}, "notes_on_the_results": {"notes": ["VASP then ran HSE06 on three of the defect's structures and on the perfect cell, with the atoms held. Those are the states that were stable in r²SCAN or might become so, and the hybrid hasn't tested any other charge. The valence-band top is the perfect cell's highest level, moved by r²SCAN's step from its k-point to the true top, and the gap of 3.6 eV is HSE06's by our DFT code.", "As the Fermi level rises through the gap, the defect's charge seems to go from +1 to −1. (+1/−1) isn't settled: at a charge of 0, the study in r²SCAN, with self-interaction taken out, traps its electron, and the hybrid binds it less than that study does, and by under 0.6 eV if at all, on a structure from that study. Whatever that state's energy, the charges +1 and −1 cross 3.29 eV above the valence-band top and 0.34 eV below the conduction-band bottom, so the donor level is at least that deep. The charge of −1 may not be stable at all, since the state at a charge of 0 may lie lower.", "Counting from the valence-band top, the study from r²SCAN's energies, in the same gap, has (+1/0) at 3.13 eV; (0/−1) unsettled at 3.16 eV. That study's energy at a charge of 0 isn't plain r²SCAN's, whose self-interaction tends to spread a carrier. The trapped electron's energy is taken from its orbital, as calculated in the same structure without that carrier. Not all of that study's levels are settled.", "At a charge of +1, it has 6 N at 2.34 to 2.37 Å, where Cd had 6 N at 2.37 Å. At a charge of −1, it has 6 N at 2.27 to 2.56 Å and 1 C at 2.43 Å, where Cd had 6 N at 2.37 Å, and lies 0.3 Å off the site.", "With self-interaction taken out, the study in r²SCAN traps an electron 0.50 eV from the conduction-band bottom, at a charge of 0. Methods can differ by half an eV or more on such a carrier, even on one structure.", "These further numbers aren't settled. A state at a charge of 0 isn't counted, since a carrier is bound less than in r²SCAN with its self-interaction taken out. If it is counted, then by HSE06's own states, at +1, 0 and −1, the metastable (+1/0) lies 0.17 eV below the conduction-band bottom.", "HSE06 often makes so wide a gap too narrow, by a few tenths of an eV or, in the widest, by over 2 eV, so levels may lie further from one edge or both than is given, and one just inside the true gap may be missed."]}, "run_times": {"this_property": ["Our DFT code, r²SCAN single point (4 atoms, 196 k-points): 4 s on 4 vCPUs (AMD EPYC).", "Our DFT code, HSE06 single point with band energies (4 atoms, 196 k-points, bands at 2 k-points): 13 s on 16 vCPUs (AMD EPYC).", "Our DFT code, r²SCAN single point with band energies (4 atoms, 320 k-points, bands at 4 k-points): 4 s on 4 vCPUs (AMD EPYC).", "Our DFT code, r²SCAN DFPT Γ-point phonons, permittivity and Born charges with their ground state (4 atoms, 320 k-points, further k-points of its own for the field's response): 14 s on 4 vCPUs (AMD EPYC).", "pydefect, finite-size charge corrections, 12 runs: 2 to 5 s each on 4 vCPUs (AMD EPYC), summing to 31 s.", "Its runs, timed or not, include those on the perfect crystal, and the semilocal search for the defect's structures."]}}